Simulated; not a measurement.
{"formula": "Mo3Mn3N", "space_group": "Fd-3m", "property": "orbital make-up of the electronic states", "method": {"name": "r²SCAN, with Löwdin's projections of the states", "program": "our DFT code", "known_error": "In our tests on 61 crystals, our DFT code and VASP agreed within 0.05 eV on a centre and 1 point on a share nine times in ten, but another choice of orbitals often changes a share by 10 to 60% of itself, and typically moves a centre by 0.1 eV, or by 0.3 for an early metal's d and 0.7 for a metal's p."}, "notes": ["Our DFT code projects the states on free atoms' orbitals, made orthogonal by Löwdin's method, and our own script averages over energy, so counts and shares are approximate.", "A shell's centre is the mean energy of the middle 80% of its filled states, over all its element's atoms, and its marks are the means around their 10% and 90% points. Its count includes its share of the bonds, so a formally empty shell has one too.", "What a shell has below the lowest energy that is counted, as in the 2s bands of N, O and F, is left out, so its count can be short.", "Energies are from the Fermi level, and states are counted down to −12 eV. A shell may have gaps between its marks, so its centre is a mean and needn't be a level. Weight in a distant band can pull a mark far out, and the centre too.", "Densities of states are of both spins, and are converged to about 5%, except beside narrow peaks and in dips. Those at the Fermi level are averaged over about 0.1 eV, so beside a steep edge they take in its tail.", "The rest of the states lies in shells that aren't named, such as most elements' outer s, or in no orbital, as between the atoms. Most metals' empty p shells aren't projected on, so their neighbours' counts and shares take in part of that weight.", "The remaining notes are on the crystal's structure and ground state.", "r²SCAN can give a metal moments that are too large, or that the real one lacks, and can choose the wrong order.", "r²SCAN's large moments on Mn made several metals' volumes over 5% too large in our tests."], "values": {"filled_shells": {"Mo 4d": {"electrons_per_atom": 5.1, "centre_eV": -2.62, "lower_mark_eV": -6.0, "upper_mark_eV": -0.5}, "Mn 3d": {"electrons_per_atom": 5.7, "centre_eV": -2.83, "lower_mark_eV": -4.3, "upper_mark_eV": -0.7}, "N 2p": {"electrons_per_atom": 4.0, "centre_eV": -6.5, "lower_mark_eV": -7.7, "upper_mark_eV": -3.8}}, "states_at_the_fermi_level_per_eV_per_atom": 0.4, "mean_states_per_eV_per_atom_in_ranges_from_the_fermi_level": {"−1.5 to 0 eV": 0.95, "−0.3 to 0 eV": 0.65, "0 to 0.3 eV": 0.48, "0 to 1.5 eV": 0.72}, "shares_at_the_fermi_level_percent": {"Mo 4d": 53, "Mn 3d": 33, "N 2p": 3, "the rest": 11}, "states_at_the_fermi_level_per_eV_per_atom_of_its_element": {"Mo 4d": 0.5, "Mn 3d": 0.31, "N 2p": 0.082}}, "structure": {"origin_choice": 2, "cell": {"a": 11.274}, "sites": [["Mo", "48f", 0.4358, 0.125, 0.125], ["Mn", "16c", 0, 0, 0], ["Mn", "32e", 0.209, 0.209, 0.209], ["N", "16d", 0.5, 0.5, 0.5]], "relaxed_in": "r²SCAN", "starting_structure": "a calculated one from the Alexandria database"}, "ground_state": {"method": "r²SCAN", "program": "our DFT code", "energy_above_hull_meV_per_atom": 34, "magnetic_order": "ferrimagnetic"}, "notes_on_the_results": {"notes": ["Within 1.5 eV of the Fermi level the density of states, per eV and atom and averaged over about 0.1 eV, is highest (1.39) at −0.80 eV. It stays above half of that from −1.78 to −0.18 eV, which reaches beyond those 1.5 eV. Within 1.5 eV of the Fermi level it is lowest (0.40) at the Fermi level."]}, "run_times": {"this_property": ["Our DFT code, r²SCAN single point with density of states (28 atoms, 6×6×6 k-mesh, 10×10×10 k-mesh for the density of states, spin-polarised): 2.2 min on 16 vCPUs (Intel Xeon)."]}}